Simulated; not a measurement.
{"formula": "Tl2HgSnI4", "space_group": "C2/m", "property": "band gap", "method": {"name": "HSE06, without phonons or spin–orbit coupling, but for the values that name the coupling", "program": "dft", "known_error": "In our tests on ten halides of Tl or Pb, HSE06 without spin–orbit coupling missed the measured gap by 0.3 eV on average, either way."}, "notes": ["HSE06's band edges were sought on its k-mesh, at points where the ground state's bands lie at or near their edges, and where its own levels pointed to a narrower gap. So a place that symmetry doesn't fix is usually taken from those bands, and is only rough.", "The change that spin–orbit coupling makes to the gap is from HSE06 made self-consistent with it.", "If this is a halide perovskite, its gap with the coupling is far too narrow: in our tests by 0.5 eV with germanium, and in static cubic cells by 1.1 to 2.1 with tin and 1.5 with lead.", "Coordinates of k are in the reciprocal axes of the conventional cell."], "values": {"band_gap_eV": 1.82, "gap_type": "indirect", "valence_top_at": "near k = (0.02, 0.33, 0.49)", "conduction_bottom_at": "zone-boundary point k = (0.5, 0.5, −0.5)", "least_direct_gap_eV": 1.93, "least_direct_gap_at": "zone-boundary point k = (0.5, 0.5, −0.5)", "band_gap_with_spin_orbit_eV": 1.61, "least_direct_gap_with_spin_orbit_eV": 1.72}, "structure": {"cell": {"a": 13.946, "b": 4.701, "c": 9.936, "beta": 112.06}, "sites": [["Tl", "4i", 0.3189, 0, 0.8047], ["Hg", "2a", 0, 0, 0], ["Sn", "2d", 0, 0.5, 0.5], ["I", "4i", 0.1263, 0, 0.4296], ["I", "4i", 0.3492, 0, 0.1734]], "relaxed_in": "r²SCAN+rVV10", "starting_structure": "a calculated one from the Alexandria database"}, "ground_state": {"method": "r²SCAN+rVV10", "program": "dft", "energy_above_hull_meV_per_atom": 31, "band_gap_eV": 1.51, "band_gap_with_spin_orbit_eV": 1.31, "magnetic_order": "none"}, "run_times": {"this_property": ["HSE06 single point with band energies, 2 runs (8 atoms): 14 s (16 k-points, bands at 2 k-points) and 42 s (36 k-points, bands at 4 k-points) on 16 vCPUs (Intel Xeon).", "HSE06+SOC single point with band energies (8 atoms, 16 k-points, bands at 2 k-points): 1.9 min on 16 vCPUs (Intel Xeon).", "Together these used 45 vCPU-minutes."]}}